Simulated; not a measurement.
{"formula": "Ca2Rh3Sb", "space_group": "R-3m", "property": "electric field gradients and quadrupole couplings", "method": {"name": "r²SCAN", "program": "dft", "known_error": "In our tests on 74 crystals, 83 quadrupole couplings of various elements lay typically 10% from the measured ones, and within 25% four times in five, though small ones can be far off."}, "notes": ["The gradients are for atoms at rest. Vzz is the tensor's principal value of largest size. A coupling is the size of eQVzz/h, for the isotope's tabulated quadrupole moment Q (Stone, IAEA, INDC(NDS)-0833, 2021).", "Spin–orbit coupling is left out, which can move the gradients at and beside Sb. In our tests it moved some heavy elements' by next to nothing, and Bi's in Bi₂Se₃ by over half."], "caution": "Some of these results are doubtful; see the notes after them.", "values": {"sites": {"Ca": {"Vzz_1e21_V_per_m2": -0.42, "asymmetry": 0.0, "isotope": "43Ca", "quadrupole_coupling_size_MHz": 0.414, "highest_NQR_line_MHz": 0.089}, "Rh": {"Vzz_1e21_V_per_m2": -5.49, "asymmetry": 0.03}, "Sb": {"Vzz_1e21_V_per_m2": -6.74, "asymmetry": 0.0, "Vzz_axis": "along c", "isotope": "121Sb", "quadrupole_coupling_size_MHz": 88.5, "highest_NQR_line_MHz": 26.6}}}, "structure": {"cell": {"a": 5.626, "c": 12.497}, "sites": [["Ca", "6c", 0, 0, 0.3737], ["Rh", "9d", 0.5, 0, 0.5], ["Sb", "3a", 0, 0, 0]], "relaxed_in": "r²SCAN", "starting_structure": "a calculated one from the Alexandria database"}, "ground_state": {"method": "r²SCAN", "program": "dft", "energy_above_hull_meV_per_atom": 0, "magnetic_order": "none"}, "notes_on_the_results": {"notes": ["By Löwdin's projections, Sb's p orbital along the axis of Vzz holds 1.17 electrons, and the two across it 1.18 each on average. These counts move charge from anions to cations, so they compare only between sites with like neighbours, and to about 0.03 electron. In our tests an imbalance of under 0.2 electron followed the gradient poorly.", "At Ca and Rh, a coarser mesh of k-points may change the gradient by up to a quarter, or by 0.04 × 10²¹ V/m² where it is small."]}, "run_times": {"this_property": ["r²SCAN single point with electric field gradients (6 atoms, 16×16×16 k-mesh): 14 s on 16 vCPUs (AMD EPYC).", "r²SCAN single point with electric field gradients (6 atoms, 12×12×12 k-mesh): 20 s on 4 vCPUs (AMD EPYC).", "r²SCAN single point (6 atoms, 784 k-points): 15 s on 4 vCPUs (AMD EPYC).", "Together these used 6.1 vCPU-minutes."]}}